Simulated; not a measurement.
{"material": "amorphous SiO₂/largely crystalline HfO₂ with an oxide layer of 50% Ho and 50% W", "family": "dipole layers between amorphous silica and largely crystalline hafnia", "design": {"dopant": "W", "codopant": "Ho", "share": 50}, "added_cations_1e14_per_cm2": {"Ho": 3.63, "W": 3.63}, "method": "Learned potentials made this structure. NEP89 quenched the two films, and PET-MAD relaxed them, and then, with every mass set to 25 u, melted the middle of the stack at 5000 K, held it at 3200 K for 4.5 ps, cooled it to 1400 K in 9 ps and then to 100 K, and relaxed it. r²SCAN in our DFT code at 500 eV (PAW, Γ point, dipole correction) then relaxed it for up to 12 steps, towards 0.12 eV/Å. Atoms tagged 0 stayed where the potentials put them, and those tagged 2 moved as one body. The undoped stacks' and crystalline oxides' values were calculated beforehand in our DFT code, with the same PAW files. A threshold shift is the vacuum step of a blank, which is the same stack with a layer of HfO₂, less this stack's. The learned potential is poor for open 4f shells, so it melted Y in place of Ho, and only the DFT relaxation tells the two apart. There Ho is trivalent, with its 4f electrons held in the core, so their levels are left out of the gap.", "check_against_measurements": "This method missed its check: for six elements, differences between mean shifts were 0.32 V off, where 0.25 was allowed and predicting no change gives 0.44. That supports a large change's direction, and not its size. The other quantities are unchecked. No measured shift was compared for Ho. No measured shift was compared for W.", "limits": "There is no silicon channel, gate metal or fixed charge, and the layer was put at the interface by hand. The potentials have no explicit long-range electrostatics. PET-MAD's energies favour large dipoles more than r²SCAN's do, so it probably exaggerates differences between layers. The slab's free faces can set its gap. The melt's height is fixed by an assumed volume for each oxide, which the added thickness mostly repeats.", "note": "This is one small glass. Its step scatters from glass to glass by 0.6 to 1.2 V, depending on the layer, so only the mean of many is a prediction. A state's shares are as our DFT code divides it among the atoms, and another division would give other shares.", "caution": "Some of these results are doubtful; see the notes after them.", "zero_of_the_shifts": "The blank only adds HfO₂ to HfO₂, which should shift nothing, yet its vacuum step lies 0.26 ± 0.05 V from that of the stack with no layer, for an unknown cause. So the zero of these shifts is unsure by about that much, and those from the blank were mostly more negative than the measured ones. This layer's mean shift is negative from the blank and positive from the stack with no layer, so the calculation doesn't show which way it moves a threshold.", "threshold_shift_of_all_cells_V": {"mean": -0.226, "standard_error": 0.082, "cells": 126, "mean_from_the_stack_with_no_layer": 0.037}, "r2SCAN": {"vacuum_step_hafnia_less_silica_eV": -0.793, "slab_gap_eV": 3.103, "highest_filled_state_shares": {"O": 0.95, "Si": 0.0, "Hf": 0.05, "W": 0.0, "Ho": 0.0}, "lowest_empty_state_shares": {"O": 0.39, "Si": 0.0, "Hf": 0.05, "W": 0.56, "Ho": 0.01}, "threshold_shift_V": -0.731, "largest_force_left_eV_per_angstrom": 0.077, "dopants": {"Ho": {"effective_coordination_number": 5.05, "oxygen_bond_angstrom": 2.222, "share_of_its_oxygens_on_Si": 0.41, "share_of_its_oxygens_on_Hf": 0.53}, "W": {"effective_coordination_number": 4.54, "oxygen_bond_angstrom": 1.845, "share_of_its_oxygens_on_Si": 0.15, "share_of_its_oxygens_on_Hf": 0.7}}, "Si_O_Si_bridges": 42, "oxygens_on_one_Si": 12, "O_O_bonds": 0}, "structure_from_the_learned_potentials": {"cell_angstrom": [10.5, 10.5, 30.0], "elements": "O Si Si O O O Si O O O O Si O Si Si O Si Si O O O Si Si O O O O O O O O O Si O O O Si Si O O O Si O O O O Si O Si O Si O O O O Si O O Si Si O O Si Si O O Si O Si O O O Hf O O Hf O O Hf O O O Hf Hf Hf O O Hf O O Hf O O Hf O O O Hf O O O O O O Hf Hf O O O O O O O O O O O Hf Hf O O O O O O Hf Hf O O Hf O O Hf Hf Hf O O O O Hf O Hf Hf Hf O O O W Ho O O O W O W Ho Ho O W O O O O O O O O Ho O O", "tags": "11011110011110101111101110110111100101000000001100000110011111001001000012212211222112212211122211111112211121121222122111212212221122222111122111111111111111111111111111", "positions_angstrom": [[1.766, 2.589, 9.41], [1.752, 7.983, 9.374], [0.545, 3.571, 8.866], [1.368, 2.37, 12.038], [10.403, 4.096, 10.293], [8.531, 4.891, 12.052], [5.205, 2.603, 11.743], [4.433, 6.752, 5.279], [5.133, 9.379, 5.775], [8.502, 9.002, 10.211], [4.833, 5.486, 9.508], [9.812, 3.952, 11.826], [3.303, 4.895, 13.736], [8.955, 9.348, 6.916], [4.817, 1.329, 14.508], [5.259, 4.156, 5.335], [9.413, 7.746, 10.717], [0.143, 4.842, 14.628], [4.126, 5.08, 16.387], [5.432, 1.955, 10.262], [6.421, 6.472, 11.821], [8.358, 6.497, 8.169], [3.772, 9.79, 10.929], [6.049, 3.862, 12.242], [3.614, 3.054, 11.583], [4.256, 7.725, 7.716], [8.922, 6.555, 9.694], [0.379, 4.574, 12.995], [6.817, 6.023, 8.093], [5.351, 1.531, 12.974], [5.381, 2.48, 15.572], [8.3, 0.084, 12.651], [5.911, 0.604, 9.465], [9.848, 2.943, 7.892], [9.446, 10.3, 8.13], [5.328, 9.891, 10.422], [4.066, 5.213, 5.713], [2.392, 2.171, 10.828], [5.896, 3.523, 7.745], [5.955, 1.586, 5.82], [10.474, 4.151, 5.602], [6.244, 3.152, 6.199], [1.408, 8.662, 7.952], [2.59, 8.597, 5.712], [10.284, 9.016, 5.99], [8.441, 7.936, 7.489], [7.0, 5.008, 11.55], [9.908, 0.741, 10.535], [6.064, 0.06, 6.433], [7.864, 3.404, 6.013], [1.165, 8.214, 6.419], [2.559, 4.74, 5.265], [1.379, 4.453, 7.768], [7.488, 0.765, 9.478], [2.965, 0.674, 10.782], [1.242, 4.994, 6.217], [0.971, 6.608, 6.248], [2.413, 6.509, 9.189], [9.591, 0.896, 12.146], [8.865, 10.451, 9.608], [7.21, 8.75, 14.544], [7.082, 4.352, 10.032], [9.262, 3.897, 6.677], [3.867, 6.323, 8.506], [2.978, 8.766, 10.033], [5.434, 0.229, 7.933], [4.122, 8.143, 6.118], [0.492, 7.984, 10.353], [6.134, 4.733, 8.806], [9.126, 5.378, 7.319], [7.634, 10.082, 6.276], [3.843, 5.244, 7.312], [5.638, 10.406, 20.571], [5.516, 7.633, 22.918], [5.514, 10.356, 22.724], [2.072, 5.007, 20.678], [9.015, 7.632, 22.916], [7.267, 5.147, 24.679], [1.766, 10.241, 20.638], [7.191, 1.094, 21.153], [9.018, 10.356, 22.725], [0.264, 2.706, 24.729], [9.015, 3.854, 24.306], [8.713, 6.118, 16.87], [9.142, 3.519, 19.622], [3.764, 5.147, 24.68], [9.013, 2.382, 22.916], [2.247, 3.298, 13.589], [3.764, 7.955, 24.731], [7.265, 2.705, 24.735], [8.979, 0.218, 20.541], [3.797, 6.115, 21.06], [2.157, 1.004, 19.088], [9.016, 9.103, 24.308], [0.266, 7.955, 24.731], [0.266, 10.398, 24.682], [0.543, 6.356, 20.984], [3.384, 6.493, 14.954], [1.177, 5.958, 15.214], [5.073, 8.627, 19.881], [2.327, 8.482, 19.782], [5.035, 1.007, 18.888], [0.742, 3.799, 19.682], [0.264, 5.148, 24.68], [2.016, 3.853, 24.306], [6.938, 7.611, 19.316], [2.682, 7.318, 16.786], [0.305, 1.072, 21.153], [7.265, 10.396, 24.682], [5.001, 7.51, 14.586], [10.406, 9.234, 20.251], [9.017, 5.107, 22.722], [5.444, 3.504, 18.474], [2.016, 10.356, 22.725], [5.516, 5.107, 22.723], [5.516, 2.382, 22.919], [7.485, 9.439, 19.913], [5.516, 3.854, 24.306], [7.265, 6.518, 23.206], [9.33, 4.327, 17.857], [3.729, 0.78, 21.036], [0.232, 6.41, 17.449], [2.016, 2.381, 22.917], [9.187, 5.022, 15.186], [3.765, 2.706, 24.732], [3.765, 1.267, 23.208], [5.66, 4.994, 20.56], [7.266, 7.955, 24.733], [2.014, 5.107, 22.723], [2.015, 9.103, 24.307], [6.904, 4.802, 16.541], [8.838, 7.01, 18.914], [0.264, 6.517, 23.205], [5.516, 9.103, 24.308], [0.264, 1.267, 23.206], [2.015, 7.633, 22.915], [3.765, 10.397, 24.683], [9.034, 1.655, 19.202], [7.35, 4.001, 20.301], [0.347, 7.491, 19.304], [3.06, 2.931, 17.672], [7.264, 1.267, 23.208], [3.765, 6.518, 23.205], [3.728, 7.455, 18.724], [3.676, 3.478, 20.38], [2.146, 8.015, 14.436], [4.764, 8.573, 17.278], [0.918, 7.927, 16.124], [5.959, 8.296, 12.799], [2.276, 5.9, 18.882], [3.863, 9.303, 12.453], [3.188, 1.631, 14.344], [6.139, 8.94, 16.121], [7.116, 7.52, 17.039], [5.42, 3.923, 16.762], [1.158, 4.39, 17.533], [9.302, 9.084, 13.906], [9.272, 7.652, 12.296], [3.612, 2.077, 19.153], [9.345, 2.496, 12.342], [0.772, 8.801, 17.689], [4.97, 10.318, 15.008], [6.916, 6.545, 21.007], [0.978, 3.503, 15.192], [6.944, 10.235, 16.879], [9.591, 7.6, 15.654], [5.402, 6.196, 18.895], [2.184, 10.074, 13.836], [0.591, 9.598, 15.328], [0.312, 0.121, 12.931]]}, "structure_after_r2SCAN": {"cell_angstrom": [10.5, 10.5, 30.0], "elements": "O Si Si O O O Si O O O O Si O Si Si O Si Si O O O Si Si O O O O O O O O O Si O O O Si Si O O O Si O O O O Si O Si O Si O O O O Si O O Si Si O O Si Si O O Si O Si O O O Hf O O Hf O O Hf O O O Hf Hf Hf O O Hf O O Hf O O Hf O O O Hf O O O O O O Hf Hf O O O O O O O O O O O Hf Hf O O O O O O Hf Hf O O Hf O O Hf Hf Hf O O O O Hf O Hf Hf Hf O O O W Ho O O O W O W Ho Ho O W O O O O O O O O Ho O O", "tags": "11011110011110101111101110110111100101000000001100000110011111001001000012212211222112212211122211111112211121121222122111212212221122222111122111111111111111111111111111", "positions_angstrom": [[1.766, 2.592, 9.385], [1.745, 7.969, 9.369], [0.545, 3.571, 8.866], [1.345, 2.339, 11.986], [10.382, 4.113, 10.257], [8.506, 4.896, 12.026], [5.185, 2.563, 11.746], [4.433, 6.752, 5.279], [5.133, 9.379, 5.775], [8.51, 8.999, 10.199], [4.832, 5.484, 9.504], [9.774, 3.954, 11.768], [3.261, 4.908, 13.651], [8.955, 9.348, 6.916], [4.709, 1.251, 14.484], [5.259, 4.156, 5.335], [9.409, 7.743, 10.714], [0.078, 4.847, 14.484], [3.965, 4.925, 16.296], [5.423, 1.928, 10.265], [6.373, 6.432, 11.808], [8.358, 6.497, 8.169], [3.74, 9.782, 10.919], [6.044, 3.811, 12.25], [3.602, 3.04, 11.563], [4.256, 7.725, 7.716], [8.915, 6.554, 9.693], [0.379, 4.573, 12.874], [6.817, 6.023, 8.093], [5.29, 1.48, 12.97], [5.304, 2.367, 15.555], [8.256, 0.118, 12.6], [5.9, 0.578, 9.473], [9.848, 2.943, 7.892], [9.446, 10.3, 8.13], [5.306, 9.869, 10.427], [4.066, 5.213, 5.713], [2.387, 2.157, 10.796], [5.896, 3.523, 7.745], [5.955, 1.586, 5.82], [10.474, 4.151, 5.602], [6.244, 3.152, 6.199], [1.408, 8.662, 7.952], [2.59, 8.597, 5.712], [10.284, 9.016, 5.99], [8.441, 7.936, 7.489], [6.968, 4.976, 11.553], [9.9, 0.755, 10.514], [6.064, 0.06, 6.433], [7.864, 3.404, 6.013], [1.165, 8.214, 6.419], [2.559, 4.74, 5.265], [1.379, 4.453, 7.768], [7.475, 0.745, 9.475], [2.96, 0.669, 10.723], [1.242, 4.994, 6.217], [0.971, 6.608, 6.248], [2.408, 6.498, 9.182], [9.566, 0.907, 12.122], [8.86, 10.448, 9.604], [7.086, 8.736, 14.433], [7.062, 4.325, 10.034], [9.262, 3.897, 6.677], [3.867, 6.323, 8.506], [2.975, 8.75, 10.014], [5.434, 0.229, 7.933], [4.122, 8.143, 6.118], [0.489, 7.967, 10.35], [6.134, 4.733, 8.806], [9.126, 5.378, 7.319], [7.634, 10.082, 6.276], [3.843, 5.244, 7.312], [5.41, 10.121, 20.354], [5.295, 7.301, 22.703], [5.294, 10.024, 22.509], [1.884, 4.658, 20.479], [8.794, 7.301, 22.701], [7.046, 4.815, 24.464], [1.529, 9.937, 20.433], [6.971, 0.79, 20.943], [8.797, 10.024, 22.51], [0.044, 2.374, 24.514], [8.794, 3.522, 24.091], [8.589, 5.959, 16.7], [8.972, 3.232, 19.393], [3.544, 4.815, 24.464], [8.792, 2.05, 22.701], [2.22, 3.31, 13.506], [3.544, 7.623, 24.516], [7.044, 2.373, 24.519], [8.745, -0.064, 20.315], [3.601, 5.817, 20.813], [1.923, 0.662, 18.853], [8.796, 8.771, 24.093], [0.045, 7.623, 24.516], [0.045, 10.066, 24.466], [0.331, 6.008, 20.774], [3.293, 6.442, 14.932], [1.075, 6.017, 14.982], [4.866, 8.303, 19.798], [2.087, 8.148, 19.645], [4.808, 0.751, 18.684], [0.56, 3.464, 19.479], [0.043, 4.816, 24.464], [1.795, 3.521, 24.091], [6.733, 7.338, 19.117], [2.504, 7.176, 16.766], [0.079, 0.774, 20.934], [7.044, 10.064, 24.466], [4.928, 7.43, 14.528], [10.161, 8.921, 20.107], [8.796, 4.775, 22.507], [5.243, 3.32, 18.423], [1.795, 10.024, 22.509], [5.295, 4.775, 22.508], [5.295, 2.05, 22.704], [7.253, 9.182, 19.646], [5.295, 3.522, 24.091], [7.044, 6.186, 22.99], [9.195, 4.103, 17.662], [3.491, 0.458, 20.824], [0.095, 6.202, 17.273], [1.795, 2.05, 22.701], [9.102, 4.944, 15.002], [3.545, 2.374, 24.517], [3.544, 0.935, 22.992], [5.505, 4.676, 20.341], [7.045, 7.623, 24.518], [1.794, 4.775, 22.508], [1.795, 8.771, 24.092], [6.78, 4.66, 16.472], [8.638, 6.719, 18.748], [0.044, 6.185, 22.99], [5.295, 8.772, 24.093], [0.043, 0.935, 22.991], [1.794, 7.302, 22.7], [3.544, 10.065, 24.467], [8.824, 1.375, 18.974], [7.214, 3.722, 20.139], [0.125, 7.203, 19.166], [2.864, 2.679, 17.502], [7.044, 0.936, 22.992], [3.544, 6.186, 22.99], [3.533, 7.132, 18.652], [3.405, 3.108, 20.246], [2.171, 8.067, 14.488], [4.672, 8.318, 17.217], [0.778, 7.859, 16.027], [5.839, 8.233, 12.758], [2.126, 5.533, 18.693], [3.784, 9.299, 12.443], [3.102, 1.629, 14.3], [5.987, 8.792, 16.03], [7.018, 7.37, 16.852], [5.284, 3.811, 16.727], [0.976, 4.15, 17.383], [9.183, 9.103, 13.868], [9.265, 7.658, 12.293], [3.348, 1.763, 18.966], [9.325, 2.507, 12.306], [0.543, 8.64, 17.614], [4.762, 10.228, 14.969], [6.717, 6.246, 20.796], [0.922, 3.53, 15.094], [6.755, 10.11, 16.791], [9.47, 7.528, 15.542], [5.25, 5.908, 18.665], [2.114, 10.078, 13.855], [0.465, 9.548, 15.26], [0.263, 0.117, 12.917]]}, "notes_on_the_results": {"known_limit": "Where our DFT code holds a lanthanide's 4f shell in the core, it uses pslibrary's PAW files with an added f projector. That projector was set by agreement with VASP, so a repeat in VASP isn't wholly independent. "}, "run_times": ["melt and quench of 2 cells with the learned potential PET-MAD, 64 runs (170 atoms): 2,266 to 6,085 s each on 4 vCPUs (AMD EPYC, Intel Xeon).", "r²SCAN relaxation in our DFT code, 127 runs (170 atoms): 151 to 2,371 s each on 16 vCPUs (AMD EPYC, Intel Xeon).", "HSE06 single point in our DFT code, 4 runs (170 atoms): 523 to 592 s each on 16 vCPUs (AMD EPYC)."]}